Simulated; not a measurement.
{"formula": "Ba2GdInSe5", "space_group": "Cmc2_1", "property": "relaxed structure and ground state", "method": {"name": "PBEsol", "program": "dft", "in_general": "The crystal is relaxed with density functional theory in a plane-wave PAW code, using PBEsol, a GGA functional, with spin. DFT starts from a learned potential's guess (PET-MAD or PET-OMat) where that lies near the starting structure, and from the starting structure too where the guess goes far. A few collinear magnetic orders are tried wherever a moment survives, and the relaxation keeps the starting symmetry unless such an order lowers it. All this is at 0 K, for perfectly ordered crystals, without zero-point energy, spin–orbit coupling, a Hubbard U or long-range dispersion forces."}, "structure": {"cell": {"a": 4.26, "b": 18.653, "c": 13.15}, "sites": [["Ba", "4a", 0, 0.1171, 0], ["Ba", "4a", 0, 0.132, 0.3686], ["Gd", "4a", 0, 0.2105, 0.6662], ["In", "4a", 0, 0.4494, 0.2433], ["Se", "4a", 0, 0.0494, 0.6272], ["Se", "4a", 0, 0.2912, 0.0238], ["Se", "4a", 0, 0.3135, 0.3165], ["Se", "4a", 0, 0.3584, 0.6819], ["Se", "4a", 0, 0.4944, 0.9185]], "relaxed_in": "PBEsol", "starting_structure": "a measured one from the Crystallography Open Database", "before_relaxation": {"space_group": "Cmc2_1", "cell": {"a": 4.269, "b": 18.79, "c": 13.269}, "sites": [["Ba", "4a", 0, 0.1166, 0], ["Ba", "4a", 0, 0.1319, 0.3678], ["Gd", "4a", 0, 0.2109, 0.664], ["In", "4a", 0, 0.4485, 0.2447], ["Se", "4a", 0, 0.0491, 0.6321], ["Se", "4a", 0, 0.2909, 0.0217], ["Se", "4a", 0, 0.3138, 0.314], ["Se", "4a", 0, 0.3581, 0.6814], ["Se", "4a", 0, 0.495, 0.9157]]}}, "values": {"volume_Å3_per_atom": 29.03, "density_g_per_cm3": 5.98, "formation_energy_eV_per_atom": -1.653, "band_gap_eV": 1.06, "least_direct_gap_eV": 1.06, "magnetic_order": "antiferromagnetic", "net_spin_moment_μB_per_formula_unit": 0.0, "largest_atomic_spin_moment_μB": 6.88}, "measured": ["Measured at 153 K: a = 4.269 Å, b = 18.790 Å and c = 13.269 Å (Yin et al., Inorganic Chemistry, 2012; COD 4329521). The relaxed volume is 1.8% smaller. In the measured cell, the relaxed fractional coordinates put every atom within 0.08 Å of its measured place."], "notes_on_the_results": {"notes": ["Relaxed Ba₂GdInSe₅: space group Cmc2_1, 18 atoms in the primitive cell, 29.03 Å³ per atom, 5.98 g/cm³", "Neighbours: Ba1 and Ba2 have 8 Se at 3.24 to 3.73 Å. Gd has 6 Se at 2.77 to 3.05 Å [GdSe₆ octahedron, uneven bonds, angles 83 to 97°]. In has 4 Se (1 at 2.53, 2 at 2.62 and 1 at 2.71 Å) [InSe₄, with angles of 94, 102, 109 and 122°]. Se1 has 2 In at 2.62 Å (109° apart), 1 Gd at 3.05 Å and 2 Ba at 3.53 and 3.73 Å. Se2 has 2 Gd at 2.84 Å (97° apart) and 3 Ba (1 at 3.26 and 2 at 3.28 Å). Se3 has 1 In at 2.71 Å, 2 Gd at 2.94 Å and 3 Ba (1 at 3.45 and 2 at 3.47 Å). Se4 has 1 Gd at 2.77 Å and 4 Ba (2 at 3.24 and 2 at 3.26 Å). Se5 has 1 In at 2.53 Å and 4 Ba (2 at 3.24 and 2 at 3.31 Å). The shortest Gd–In distance is 3.80 Å.", "Formation energy: −1.653 eV per atom, from bcc Ba (space group Im-3m), hcp Gd (space group P6_3/mmc, antiferromagnetic in PBEsol, unlike the real metal), tetragonal In (space group I4/mmm) and trigonal Se (space group P3_121).", "Magnetism: antiferromagnetic, with no net moment. Spins are opposed in all of the Gd–Gd pairs at 4.26 Å. The spins form (110) layers 1.8 to 2.4 Å apart, two up and two down. The moments within atomic spheres, whose radii are about 0.4 of each atom's shortest bond and so grow with it, are Gd ±6.88 μB.", "This is the lowest state found from seven collinear starts. On the structure relaxed from parallel spins, rougher runs with fewer k-points give the states these energies in meV per Gd, by the share of Gd–Gd pairs that are opposed: this order (all at 4.26 Å, half at 7.07 Å and half at 9.57 Å), −2.3; none at 4.26 Å, all at 7.07 Å and all at 9.57 Å, −0.2; none at 4.26 Å, all at 7.07 Å and none at 9.57 Å, −0.2; none at 4.26 Å, half at 7.07 Å and all at 9.57 Å, −0.1; parallel, 0. With the full k-points, and relaxed only where that promised a gain, this state lies 2.2 meV per Gd below parallel spins. Relaxing this order promised next to no gain, so its structure is the one to which the parallel start relaxed. The list leaves out further states, from −0.1 up.", "Band gap (PBEsol): 1.06 eV, direct. That is in the zone of the magnetic cell, which is twice as large as the crystal's primitive cell and folds its bands."]}, "run_times": {"this_calculation": ["PBEsol single point, 7 runs (spin-polarised): from 21 s (18 atoms, 24 k-points, light settings) to 70 s (18 atoms, 80 k-points) on 4 vCPUs (AMD EPYC), summing to 4.5 min.", "PBEsol single point, 4 runs (36 atoms, spin-polarised): from 39 s (24 k-points, light settings) to 65 s (12 k-points, light settings) on 16 vCPUs (Intel Xeon), summing to 3.4 min.", "PBEsol relaxation, 2 runs (18 atoms, spin-polarised): 14 s (40 k-points, 2 steps) and 35 s (20 k-points, 7 steps) on 16 vCPUs.", "PBEsol single point with band energies, 2 runs (36 atoms, 40 k-points, spin-polarised): 60 s (bands at 5 k-points) and 5.3 min (bands at 55 k-points) on 16 vCPUs.", "Together these used 3.1 vCPU-hours."]}}